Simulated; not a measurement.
{"property": "capture of carriers at a defect's level", "host": "silicon", "formula": "Si", "space_group": "Fd-3m", "defect": "In on a site of Si", "symbol": "In_Si", "level": "(0/-1)", "series": ["Capture at the levels of In_Si in silicon", "Capture at the (0/-1) level of In_Si in silicon, alone and with a neighbouring defect", "Capture at the (0/-1) level of defects on a site of Si in silicon", "Capture at the (0/-1) level of In on a group-IV site, in several hosts"], "method": "Every value is calculated by DFT, and not measured, in our plane-wave PAW DFT code. Each is under its method's name: the screened hybrid HSE06; DD-r²SCAN, which is r²SCAN with a share of 1/ε∞ = 0.089 of unscreened exact exchange; the middle-range hybrid HISS; or plain r²SCAN, whose gap is too narrow. The cell has 216 sites, on r²SCAN's lattice, with a shifted 2×2×2 k-mesh and smooth cutoffs centred on 300 eV (HSE06 and HISS) and 360 eV (DD-r²SCAN and r²SCAN). Each charge's start came from a search of many sites, shapes and spins in r²SCAN and HSE06, on an earlier build. HSE06 relaxed those starts. To find two states that a downhill path joins, one charge's structure is then given the other charge and relaxed. Each method relaxed both states at those spins, and followed each along the line through the minima, with closed shells kept unpolarised. Lower electronic states were searched for at both minima's structures, and not at the other points. The points take a looser SCF tolerance than the default, which moved a test's energy by under 0.2 meV. Where the carrier leaves its orbital on the defect, the difference of the two curves is extended as a straight line. Levels have Kumagai and Oba's correction (Phys. Rev. B 89, 195205), and count from that method's own band edges. Cross-sections follow Alkauskas, Yan and Van de Walle (Phys. Rev. B 90, 075202), on each method's anharmonic curves. All take HSE06's electron–phonon coupling with the bands within 26 meV of the edge, uncorrected for the cell's charge, and a point charge's Sommerfeld factor at HSE06's harmonic mean mass. That analysis is by our own code. There is no spin–orbit coupling, dispersion term, vibrational entropy or narrowing of the gap by vibrations.", "lab_check": {"result": "This kind missed most of the marks that were set before it was compared with measurements. Only its levels passed. The figures are HSE06's, mostly for Si, Ge and GaN, and no gate oxide or silicon nitride was checked.", "levels": "Passed in HSE06 and DD-r²SCAN, and missed in the other two. 55 of 57 were found, and missed by 0.13 eV on average (10% of the gap), and by up to 0.67. DD-r²SCAN's missed by 0.13, HISS's by 0.18 and r²SCAN's by 0.28. Differences within a host missed by 0.14 eV, which is 90% of their mean size, though those over 0.2 eV had the right sign in 93% of pairs. The only three in oxides (Ga₂O₃ and ZnO) were all about 0.4 eV too shallow (34 to 71% of their depth). HSE06's gaps of GaN and AlN are 8% too narrow, and the other hybrids' 5 to 16% too wide. Oxides' gaps may be further off.", "relaxation_energies": "Missed. 20 were too large by 0.17 eV on average (53% of the measured mean), as an offset and not a factor, and the other hybrids' were larger still. In GaN about 0.07 eV of that comes from how the measured ones are defined. Changes within a host were good to 28%, and those over 0.1 eV had the right sign in 96% of pairs. Ten phonon energies were 37% too low, largely as they leave out the ions beyond the cell.", "light": "Missed. All 16 energies were too low, by 0.45 eV on average (17%; DD-r²SCAN's missed by 12% and HISS's by 11%) and by up to 1.3 in ZnO, though changes over 0.2 eV within a host all had the right sign. Ten widths in GaN were within 11% on average, but their order was unreliable.", "cross_sections": "Missed badly. 30 of 44 got a value. The 16 that release under three times their relaxation energy were off by a median factor of 10, and by up to 10⁵. The other 14 were off by a median factor of about 6,000, and by up to 10¹⁰ or more, nearly all too low, as were all 7 at attractive centres.", "barriers": "Missed. The cross-sections' own had a value for only 11, which missed by 0.02 eV on average, or as much as their size. Of the 16 classical barriers on the curves, 8 were under 0.1 eV, and the rest were 0.12 to 2.3 eV. So a high barrier or a small cross-section here doesn't show that the real capture is slow."}, "known_error": "A random sample, of 69 levels of 25 defects, was repeated in HSE06 in a cell about twice as large, at one k-point. In gaps over 2 eV the levels moved by 0.3% of the gap on average, the relaxation energies by 1.5% of their mean and the barriers by 5% of theirs. In narrower gaps those were 1.3%, 7% and 27%, the last mostly in a few cases. Cross-sections typically moved under twofold, but at worst by over 10⁵ (in Ge). By the later, fuller set of those repeats, about one in nine distances between the minima, and one in seven Huang–Rhys factors, moved by 10% or more. Searching 26 crossings in all coordinates changed their barriers by about 20% of their mean, and lowered 5 by over 0.1 eV. In a small cell, VASP's HSE06 repeated 172 sums of the two relaxation energies to 0.3% of their mean in the wider gaps, and to 0.5% in the narrower. In one more it ended in another electronic state, and was 55% higher. A barrier that rests on an extended curve is rough. Searching 61 defects again, with three times the random moves, found a lower state at 7 of their 183 stable charges (4%).", "definitions": "Q is the mass-weighted distance along the straight line from the higher charge's minimum (x = 0) to the lower's (x = 1). A charge's relaxation energy is its energy at the other's structure above its own minimum. Its phonon energy is from the cell's curvature along Q about that minimum, and its Huang–Rhys factor counts the phonons in its relaxation. A barrier on the curves is the least classical energy at which the two states meet, with the carrier at its band's edge. Tunnelling or a crossing off the line can make a real activation energy far lower, and a repulsive centre's field adds to it. Marcus's is (released − λ)²/4λ, for the mean relaxation energy λ, where the two are within twofold. A capture is inverted if it releases more than the final charge's relaxation energy. Light's energies are vertical ones, between the level and that band's edge. They're given where they lie in the gap and both charges keep the carrier on the defect, and don't show that it glows. A width is at half height, for a Gaussian. It takes one vibration along the line for all those in the cell, and so is narrower than they would give wherever soft and stiff ones both take part. A cross-section is for direct capture by many phonons alone, into one final structure, and is the coefficient over √(3kT/m), with the density-of-states mass. It leaves out capture through excited or hydrogen-like states, other vibrations, Auger capture and light, so a real one can be far larger. The carrier is taken to be in its band, though many oxides trap holes by themselves. A host's atom between the sites, with an empty site beside it, has sometimes just swung aside by about 1 Å, with its bonds whole. A small v is a vacancy.", "notes_with_values_in_HSE06_unless_they_name_another_method": ["Some of these results are doubtful; see the notes after them."], "band_gap_eV": {"HSE06": 1.14, "DD-r²SCAN": 1.15, "HISS": 1.42, "r²SCAN": 0.77}, "level_above_valence_band_eV": {"HSE06": 0.12, "DD-r²SCAN": 0.15, "HISS": 0.21}, "distance_between_the_minima_u½Å": {"HSE06": 0.72, "DD-r²SCAN": 0.57, "HISS": 1.34}, "longest_move_of_an_atom_Å": {"HSE06": 0.04, "DD-r²SCAN": 0.03, "HISS": 0.08}, "states": [{"charge": 0, "net_spin_μB": 1, "structure_in_HSE06": "One In lies on a 4-fold site of Si, with 4 Si at 2.51 to 2.56 Å.", "relaxation_is_a_rough_one_from_an_extended_curve_in": "HSE06 and HISS", "relaxation_energy_eV": {"HSE06": 0.03, "DD-r²SCAN": 0.02, "HISS": 0.14}, "phonon_energy_meV": {"HSE06": 22, "DD-r²SCAN": 24, "HISS": 24}, "Huang_Rhys_factor": {"HSE06": 1.4, "DD-r²SCAN": 0.98, "HISS": 5.7}}, {"charge": -1, "net_spin_μB": 0, "structure_in_HSE06": "One In lies on a 4-fold site of Si, with 4 Si at 2.52 Å.", "relaxation_energy_eV": {"HSE06": 0.05, "DD-r²SCAN": 0.03, "HISS": 0.17}, "phonon_energy_meV": {"HSE06": 28, "DD-r²SCAN": 29, "HISS": 30}, "Huang_Rhys_factor": {"HSE06": 1.7, "DD-r²SCAN": 1.1, "HISS": 5.8}}], "electron_capture": {"reaction": "In_Si(0) + e⁻ → In_Si(-1)", "centre": "neutral", "energy_released_eV": {"HSE06": 1.02, "DD-r²SCAN": 1.0, "HISS": 1.21}, "barrier_rests_on_an_extended_curve_in": "HSE06 and DD-r²SCAN", "barrier_on_the_curves_eV": {"HSE06": "1.9 to over 2.5, by where the extension begins", "DD-r²SCAN": "2.3 to over 2.5, by where the extension begins", "HISS": 1.33}, "Marcus's_barrier_eV": {"HSE06": "over 2.5", "DD-r²SCAN": "over 2.5", "HISS": 1.8}, "emitted_light_eV": {"HSE06": 0.97, "DD-r²SCAN": 0.97, "HISS": 1.04}, "its_width_at_0_K_eV": {"HSE06": 0.1, "DD-r²SCAN": 0.08, "HISS": 0.17}, "absorbed_light_that_frees_the_carrier_eV": {"DD-r²SCAN": 1.03}, "direct_multiphonon_cross_section_at_300_K_cm²": {"HISS": "under 1e-24"}, "in_HSE06": {"coupling_eV_per_u½Å": 0.0037, "coupling_taken_at": "In_Si(0)", "Sommerfeld_factor_at_300_K": 1.0}}, "hole_capture": {"reaction": "In_Si(-1) + h⁺ → In_Si(0)", "centre": "attractive", "energy_released_eV": {"HSE06": 0.12, "DD-r²SCAN": 0.15, "HISS": 0.21}, "barrier_rests_on_an_extended_curve_in": "HSE06, DD-r²SCAN and HISS", "barrier_on_the_curves_eV": {"HSE06": 0.08, "DD-r²SCAN": 0.22, "HISS": 0.01}, "Marcus's_barrier_eV": {"HSE06": 0.04, "DD-r²SCAN": 0.12, "HISS": 0.0}, "emitted_light_eV": {"DD-r²SCAN": 0.12}, "its_width_at_0_K_eV": {"DD-r²SCAN": 0.05}, "absorbed_light_that_frees_the_carrier_eV": {"HSE06": 0.17, "DD-r²SCAN": 0.18, "HISS": 0.38}, "no_cross_section": "No usable electron–phonon coupling was obtained."}, "agreement_between_methods": {"the_level_lies": {"in the gap's lower half": "HSE06, DD-r²SCAN and HISS"}, "the_electron's_capture_is": {"inverted": "HSE06, DD-r²SCAN and HISS"}, "the_hole's_capture_is": {"inverted": "HSE06, DD-r²SCAN and HISS"}, "range_of_λ_among_the_hybrids_as_percent_of_its_mean": 170}, "atoms_in_HSE06": {"orbital_that_takes_the_carrier": "By Löwdin's projections at x = 0.5 and one k-point, which can make like atoms differ, it has 12% on Si3 (mostly p) and 7% on In1 (mostly p), and 29% on the half of the atoms that is furthest from the defect.", "bonds_and_near_distances_that_change_most_Å_from_0_to_-1": ["Si4–In1 2.560 → 2.517", "Si3–In1 2.560 → 2.516", "Si8–Si6 2.361 → 2.341", "Si5–Si7 2.361 → 2.341", "Si5–Si3 2.345 → 2.330", "Si6–Si4 2.345 → 2.330"], "columns": "atom | place at x = 0, in Å from the defect's middle | move to x = 1, in Å | moments at x = 0 and 1, in μB", "nearest_atoms": ["In1 | 0.00 0.00 0.00 | 0.00 0.00 -0.03 | 0.10 0.00", "Si1 | 1.47 1.47 1.42 | -0.01 -0.01 0.00 | 0.01 0.00", "Si2 | -1.47 -1.47 1.42 | 0.01 0.01 0.00 | 0.01 0.00", "Si3 | 1.45 -1.45 -1.53 | 0.00 0.00 0.04 | 0.09 0.00", "Si4 | -1.45 1.45 -1.53 | 0.00 0.00 0.04 | 0.09 0.00", "Si5 | 2.73 -2.73 -0.03 | 0.02 -0.02 -0.02 | 0.03 0.00", "Si6 | -2.73 2.73 -0.03 | -0.02 0.02 -0.02 | 0.03 0.00", "Si7 | 4.09 -4.09 -1.39 | 0.01 -0.01 0.01 | 0.02 0.00", "Si8 | -4.09 4.09 -1.39 | -0.01 0.01 0.01 | 0.02 0.00"]}, "curves_in_HSE06": {"columns": "x | Q in u½Å | the cell's energy in eV above its own minimum, of In_Si(0) | of In_Si(-1). Brackets mark a point that the curve leaves out, as one charge's electrons are changing their state there or before it, and a dash one that wasn't obtained.", "points": ["-8.35 | -6.02 | 2.578 | –", "-6.13 | -4.42 | 1.391 | –", "-4.13 | -2.98 | 0.616 | (1.212)", "-2.18 | -1.57 | 0.161 | 0.482", "0.00 | 0.00 | 0.000 | 0.049", "0.25 | 0.18 | 0.002 | 0.028", "0.50 | 0.36 | 0.007 | 0.012", "0.75 | 0.54 | 0.017 | 0.003", "1.00 | 0.72 | (0.030) | 0.000", "2.69 | 1.94 | (0.167) | 0.142", "4.45 | 3.21 | – | 0.604", "6.23 | 4.50 | – | 1.401", "8.11 | 5.85 | – | 2.597"]}, "host_crystal": {"primitive_cell_Å": ["0.0000 2.7221 -2.7221", "-2.7221 -2.7221 0.0000", "0.0000 2.7221 2.7221"], "supercell_matrix": [[-3, -6, -3], [-3, 0, 3], [-3, 0, -3]], "nearest_image_Å": 16.3, "means_over_directions_in_HSE06": {"optical_permittivity": 11.22, "static_permittivity": 11.2}, "masses_of_one_band_and_valley_in_HSE06": {"electron": {"density_of_states": 0.32, "harmonic_mean": 0.26}, "hole": {"density_of_states": 0.57, "harmonic_mean": 0.22}}}, "notes_on_the_results": {"notes_with_values_in_HSE06_unless_they_name_another_method": ["In HSE06 and DD-r²SCAN the carrier's orbital reaches across much of the cell, so its values may depend on the cell's size.", "In r²SCAN a carrier spread over the cell on relaxing, so there are no values."]}, "run_times": ["HSE06 relaxation and search for lower electronic states in our DFT code (216 atoms): 67 s on one H100.", "HSE06 relaxation and search for lower electronic states in our DFT code, 2 runs (216 atoms): 24 to 39 s each on one H200.", "HSE06 in our DFT code: both charges' relaxations, the points of both curves, and the searches for lower electronic states (216 atoms): 248 s on one H200.", "HSE06 relaxation of the perfect supercell, and band edges in the primitive cell, in our DFT code (216 atoms): 23 s on one H200.", "HSE06 electron–phonon couplings with the band edges in our DFT code (216 atoms): 144 s on one H200.", "DD-r²SCAN in our DFT code: both charges' relaxations, the points of both curves, and the searches for lower electronic states (216 atoms): 425 s on one H200.", "DD-r²SCAN relaxation of the perfect supercell, and band edges in the primitive cell, in our DFT code (216 atoms): 19 s on one H200.", "HISS in our DFT code: both charges' relaxations, the points of both curves, and the searches for lower electronic states (216 atoms): 383 s on one H200.", "HISS relaxation of the perfect supercell, and band edges in the primitive cell, in our DFT code (216 atoms): 29 s on one H100.", "r²SCAN in our DFT code: both charges' relaxations, the points of both curves, and the searches for lower electronic states (216 atoms): 1,721 s on 32 vCPUs (AMD EPYC).", "r²SCAN relaxation of the perfect supercell, and band edges in the primitive cell, in our DFT code (216 atoms): 34 s on 32 vCPUs (AMD EPYC)."]}